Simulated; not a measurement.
{"formula": "Mo2BC", "space_group": "Cmcm", "property": "the elastic constants, and the bulk, shear and Young's moduli", "method": {"name": "small strains, starting from the crystal as relaxed in revTPSS", "program": "VASP 6.6.1", "run_in": "revTPSS", "as_run": ["VASP strained the relaxed crystal, in revTPSS."], "in_general": "The cell is strained slightly along each independent direction, its atoms are relaxed, and the elastic constants are read from the stresses, in the ground state's own method and magnetic order. The moduli are Hill's means for a dense polycrystal at 0 K. They say how a perfect crystal gives at first, and nothing of when it yields or breaks. Our DFT code, VASP or ABINIT gives the forces and stresses, and our own scripts fit the constants to them. Outside our DFT code they also relax the atoms, and they correct VASP's stress for its cutoff."}, "notes": ["VASP strained the relaxed crystal, in revTPSS."], "structure": {"cell": {"a": 3.085, "b": 17.373, "c": 3.057}, "sites": [["Mo", "4c", 0, 0.0718, 0.25], ["Mo", "4c", 0, 0.3154, 0.25], ["B", "4c", 0, 0.4715, 0.25], ["C", "4c", 0, 0.1917, 0.25]], "relaxed_in": "revTPSS", "starting_structure": "a calculated one from the Materials Project"}, "values": {"bulk_modulus_in_GPa": 337, "shear_modulus_in_GPa": 201, "Young's_modulus_in_GPa": 502}, "notes_on_the_results": {"notes": ["Elastic constants in GPa (atoms relaxed under strains of about 2%, x along a and y in the plane of a and b): C₁₁ = 559, C₁₂ = 212, C₁₃ = 235, C₂₂ = 590, C₂₃ = 202, C₃₃ = 588, C₄₄ = 184, C₅₅ = 286, C₆₆ = 189.", "A polycrystal, by Hill's mean: bulk modulus 337 GPa, shear modulus 201 GPa, Young's modulus 502 GPa, Poisson's ratio 0.25."]}, "run_times": {"this_calculation": ["The learned potential PET-OMat, finite-difference Hessian to precondition DFT's relaxation, 6 runs (8 atoms): 11 to 12 s each on 4 vCPUs (AMD EPYC), summing to 70 s.", "VASP, revTPSS relaxation in a fixed cell for the elastic constants, 6 runs (8 atoms, 22×22×22 k-mesh): from 1.9 h to 3.2 h (both of those: 5 steps) on 32 vCPUs, summing to 16 h.", "Together these used 505 vCPU-hours."]}}